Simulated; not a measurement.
{"formula": "BaSrNiGa", "space_group": "R3m", "property": "electric field gradients and quadrupole couplings", "method": {"name": "r²SCAN+rVV10", "program": "our DFT code", "known_error": "In our tests on 74 crystals, 83 quadrupole couplings of various elements lay typically 10% from the measured ones, and within 25% four times in five, though small ones can be far off."}, "notes": ["The gradients are for atoms at rest. Vzz is the tensor's principal value of largest size. A coupling is the size of eQVzz/h, for the isotope's tabulated quadrupole moment Q (Stone, IAEA, INDC(NDS)-0833, 2021).", "The gradient at Ni is less sure than the known error says. In our repeats of gradients over 0.3 × 10²¹ V/m² that passed our other checks, our DFT code's and VASP's sizes differed by over a quarter at 17 of 48 sites of Ni and 12 of 44 of Ir, against 4% of all others."], "caution": "Some of these results are doubtful; see the notes after them.", "structure": {"cell": {"a": 4.269, "c": 25.416}, "sites": [["Ba", "3a", 0, 0, 0], ["Sr", "3a", 0, 0, 0.1679], ["Ni", "3a", 0, 0, 0.4198], ["Ga", "3a", 0, 0, 0.7541]], "relaxed_in": "r²SCAN+rVV10", "starting_structure": "a calculated one from the Alexandria database"}, "values": {"sites": {"Ba": {"Vzz_1e21_V_per_m2": -9.47, "asymmetry": 0.0, "isotope": "137Ba", "quadrupole_coupling_size_MHz": 54.1, "highest_NQR_line_MHz": 27.0}, "Sr": {"Vzz_1e21_V_per_m2": -1.73, "asymmetry": 0.0, "isotope": "87Sr", "quadrupole_coupling_size_MHz": 12.7, "highest_NQR_line_MHz": 2.12}, "Ni": {"Vzz_1e21_V_per_m2": 3.41, "asymmetry": 0.0, "isotope": "61Ni", "quadrupole_coupling_size_MHz": 13.3, "highest_NQR_line_MHz": 6.67}, "Ga": {"Vzz_1e21_V_per_m2": 6.68, "asymmetry": 0.0, "Vzz_axis": "along c", "isotope": "69Ga", "quadrupole_coupling_size_MHz": 27.6, "highest_NQR_line_MHz": 13.8}}}, "ground_state": {"method": "r²SCAN+rVV10", "program": "our DFT code", "energy_above_hull_meV_per_atom": 61, "magnetic_order": "none"}, "notes_on_the_results": {"notes": ["By Löwdin's projections, Ga's p orbital along the axis of Vzz holds 0.82 electrons, and the two across it 0.82 each on average. These counts move charge from anions to cations, so they compare only between sites with like neighbours, and to about 0.03 electron. In our tests an imbalance of under 0.2 electron followed the gradient poorly.", "At Ba, Sr and Ni, a coarser mesh of k-points may change the gradient by up to a quarter, or by 0.04 × 10²¹ V/m² where it is small."]}, "run_times": {"this_property": ["Our DFT code, r²SCAN+rVV10 single point with electric field gradients, 2 runs (4 atoms): 14 s (3,200 k-points) and 39 s (8,788 k-points) on 16 vCPUs (AMD EPYC).", "Our DFT code, r²SCAN+rVV10 single point (4 atoms, 2,000 k-points, spin-polarised): 1.8 min on 16 vCPUs (AMD EPYC).", "Together these used 43 vCPU-minutes."]}}